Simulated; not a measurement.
{"material": "ZrRu₂ on AlN(10-10)", "family": "contacts to nitride semiconductors", "design": {"semiconductor": "AlN", "face": "(10-10)", "contact": "ZrRu2"}, "name": "ZrRu₂ on AlN(10-10)", "semiconductor": "AlN", "semiconductor_face": "(10-10)", "contact": "ZrRu2", "contact_structure": "relaxed from COD 1539261", "contact_space_group": "P6_3/mmc", "spin": "none, so any magnetic order is left out", "terminating_element": null, "segregated_element": null, "method": "Periodic cells of alternating semiconductor and contact, each with two interfaces and its own orientation of the contact, which takes the strain. The learned potential PET-MAD chose each cell's endings and arrangement. Our DFT code then relaxed all but the semiconductor's middle in r²SCAN (PAW, 480 eV). A barrier joins r²SCAN's Fermi level to the bulk's HSE06 band edges through the electrostatic potential in that middle, with spin–orbit coupling in the valence edge. It and the interface energy are means of the cell's two interfaces. The interface energy is against the bulk semiconductor and the strained contact, whose strain energy is the learned potential's, at the chemical potentials given, which are in the middle of any range that is left free, and against the pure element for any added atoms. That with no reservoir has each cell at the potentials that favour it least, of those that the two crystals allow. A relaxation has settled once its forces are under 0.12 eV/Å and the next step promises under 0.03 eV, or once they are under 0.35 eV/Å and two steps have gained under 0.03 eV.", "check_against_measurements": {"summary": "This method failed its comparison with measurements on such contacts. Against published electron barriers of 13 contacts on GaN and AlN, it was 1.16 eV off (root mean square), though studies of n-type and p-type layers differ by more than that among themselves. Within one study, the difference between two contacts was 1.00 eV off, which is worse than the 0.42 eV of predicting none. AlGaN₂, BN, most compounds and interface energies are unchecked. That comparison came before the search was made to favour stoichiometric faces, and a rerun of most of its cases was still worse than predicting none. The calculated gaps of GaN and AlN are 3.15 and 5.61 eV, against a measured 3.43 (Liu et al., MRS Proceedings) and 6.02 (Physical Review B 82, 075208, 2010). So these values are this method's, and aren't known to be a real contact's.", "properties": {}}, "notes": ["every interface is clean and at 0 K; the search lets the outer 3 to 4 Å of each crystal mix, which for a reactive metal can take up most or all of the contact, as that may be only 11 Å thick", "the search is short and can miss the lowest arrangement, and the barriers have no image lowering or band bending", "the k-mesh is shifted to leave out the zone's centre, so states at a band's very edge aren't sampled; a negative barrier means that the Fermi level lies in the band, and its size is rough", "VASP supplied the band edges' small steps from the k-mesh to the true extrema, and the spin–orbit shift", "in choosing the cells, any more or less N than a stoichiometric face has was priced at whichever end of the semiconductor's range of chemical potentials favours it least"], "caution": "Some of these results are doubtful; see the notes after them.", "electron_barrier_eV": 2.56, "hole_barrier_eV": 3.04, "hse06_band_gap_eV": 5.61, "interface_energy_J_per_m2": 1.89, "interface_energy_with_no_reservoir_J_per_m2": 2.31, "values_are": "means over the cells", "cells_without_a_result": 0, "barrier_standard_error_eV": 0.27, "barrier_standard_error_is": "from the 0.27 eV by which such a contact's cells usually scatter", "chemical_potentials_against_the_elements_eV": {"Al": -1.63, "N": -1.63, "Zr": -0.61, "Ru": -0.3}, "cells": [{"contact_face": "(0001)", "contact_strains_percent": [4.7, -3.2], "area_angstrom2": 46.3, "formula": "Al53N53Ru26Zr17", "electron_barrier_eV": 2.56, "hole_barrier_eV": 3.04, "interface_energy_J_per_m2": 1.89, "rough_electron_barriers_at_the_semiconductors_upper_and_lower_faces_from_the_field_in_its_middle_eV": [2.51, 2.62], "k_mesh": [6, 4, 1], "largest_force_eV_per_angstrom": 0.088, "relaxation_settled": true, "thickest_mixed_layer_angstrom": 2.3, "contact_atoms": 43, "contact_atoms_over_3.6_angstrom_from_the_semiconductors": 27, "structure_from_the_learned_potential": {"lattice_angstrom": [[0.0, 4.974, 0.0], [-9.318, 0.0, 0.0], [3.041, 0.672, 39.901]], "species": ["Ru", "Ru", "Ru", "Ru", "Ru", "Ru", "Zr", "Zr", "Al", "Ru", "Ru", "Zr", "Zr", "Zr", "N", "Al", "N", "Al", "N", "Al", "N", "Al", "N", "N", "Al", "N", "Al", "N", "Al", "N", "Al", "N", "Al", "Al", "N", "Al", "N", "Al", "N", "Al", "N", "Al", "N", "Al", "N", "Al", "N", "Al", "N", "Al", "N", "Al", "N", "Al", "N", "Al", "N", "Al", "N", "Al", "N", "Al", "N", "Al", "N", "Al", "N", "Al", "N", "Al", "N", "Al", "N", "Al", "N", "Al", "N", "Al", "N", "Al", "N", "Al", "N", "Al", "N", "Al", "N", "Al", "N", "Al", "N", "Al", "N", "Al", "N", "Al", "Al", "Al", "N", "N", "N", "Al", "Al", "N", "N", "N", "Al", "N", "Al", "N", "Al", "Al", "N", "N", "Al", "Al", "N", "Al", "N", "Zr", "Zr", "Ru", "Ru", "Zr", "Zr", "Ru", "Ru", "Ru", "Ru", "Ru", "Ru", "Zr", "Zr", "Ru", "Ru", "Zr", "Zr", "Ru", "Ru", "Ru", "Ru", "Ru", "Ru", "Zr", "Zr", "Ru", "Ru", "Zr", "Zr"], "cartesian_positions_angstrom": [[-8.576, 1.587, -15.853], [-8.581, 3.968, -15.825], [-3.922, 1.535, -15.783], [-3.921, 3.987, -15.789], [-1.609, 2.762, -15.654], [-6.307, 0.275, -15.616], [-1.626, 0.281, -14.359], [-6.108, 2.712, -13.771], [-4.582, 0.267, -13.758], [-8.073, 0.322, -13.624], [-3.116, 2.756, -13.152], [-0.074, 2.788, -13.141], [-3.025, 0.267, -11.542], [-6.406, 0.087, -11.53], [-6.3, 2.918, -11.385], [-9.252, 0.062, -11.256], [-9.307, 3.143, -11.084], [-4.677, 2.522, -10.522], [-4.66, 0.61, -10.337], [-1.543, 2.528, -10.341], [-1.444, 0.641, -10.276], [-7.78, 2.513, -10.257], [-7.837, 0.641, -10.159], [-4.656, 3.078, -8.655], [-4.659, 4.978, -8.54], [-1.578, 3.098, -8.551], [-1.538, 4.992, -8.487], [-7.755, 3.095, -8.483], [-7.771, 4.98, -8.421], [-3.114, 0.601, -7.644], [-3.128, 2.499, -7.658], [-6.186, 0.598, -7.613], [-6.188, 2.494, -7.634], [-0.01, 2.498, -7.607], [-0.013, 0.605, -7.577], [-6.204, 0.011, -5.813], [-6.202, 3.086, -5.846], [-3.108, 0.016, -5.828], [-3.113, 3.086, -5.861], [-0.004, 0.01, -5.796], [-0.004, 3.09, -5.829], [-7.765, 2.501, -4.931], [-7.765, 0.602, -4.931], [-4.659, 2.501, -4.931], [-4.659, 0.602, -4.931], [-1.553, 2.501, -4.931], [-1.553, 0.602, -4.931], [-4.659, 0.014, -3.138], [-4.659, 3.089, -3.138], [-1.553, 0.014, -3.138], [-1.553, 3.089, -3.138], [-7.765, 0.014, -3.138], [-7.765, 3.089, -3.138], [-6.212, 2.501, -2.242], [-6.212, 0.602, -2.242], [-3.106, 2.501, -2.242], [-3.106, 0.602, -2.242], [0.0, 2.501, -2.242], [0.0, 0.602, -2.242], [-3.106, 0.014, -0.448], [-3.106, 3.089, -0.448], [0.0, 0.014, -0.448], [0.0, 3.089, -0.448], [-6.212, 0.014, -0.448], [-6.212, 3.089, -0.448], [-4.659, 2.501, 0.448], [-4.659, 0.602, 0.448], [-1.553, 2.501, 0.448], [-1.553, 0.602, 0.448], [-7.765, 2.501, 0.448], [-7.765, 0.602, 0.448], [-1.553, 0.014, 2.242], [-1.553, 3.089, 2.242], [-7.765, 0.014, 2.242], [-7.765, 3.089, 2.242], [-4.659, 0.014, 2.242], [-4.659, 3.089, 2.242], [-3.106, 2.501, 3.138], [-3.106, 0.602, 3.138], [0.0, 2.501, 3.138], [0.0, 0.602, 3.138], [-6.212, 2.501, 3.138], [-6.212, 0.602, 3.138], [0.0, 0.014, 4.931], [0.0, 3.089, 4.931], [-6.212, 0.014, 4.931], [-6.212, 3.089, 4.931], [-3.106, 0.014, 4.931], [-3.106, 3.089, 4.931], [-1.554, 2.498, 5.812], [-1.553, 0.601, 5.84], [-7.759, 2.501, 5.816], [-7.764, 0.604, 5.831], [-4.663, 2.502, 5.826], [-4.662, 0.603, 5.838], [-7.767, 4.985, 7.604], [-4.659, 4.984, 7.614], [-1.55, 4.984, 7.628], [-1.554, 3.085, 7.611], [-7.744, 3.09, 7.627], [-4.672, 3.085, 7.651], [-9.313, 2.488, 8.465], [-3.097, 2.484, 8.494], [-9.295, 0.597, 8.528], [-3.123, 0.59, 8.529], [-6.218, 0.608, 8.529], [-6.218, 2.508, 8.545], [-9.293, 3.108, 10.234], [-6.251, 5.009, 10.281], [-3.095, 3.082, 10.301], [-3.128, 4.962, 10.316], [-9.277, 4.983, 10.335], [-6.228, 3.078, 10.468], [-1.554, 0.682, 11.078], [-1.502, 2.606, 11.17], [-4.573, 2.359, 11.192], [-4.707, 0.491, 11.24], [-7.896, 2.416, 11.257], [-7.728, 0.533, 11.344], [-6.118, 3.947, 12.889], [-1.555, 0.66, 13.154], [-4.551, 1.055, 13.4], [-0.145, 3.246, 13.454], [-7.812, 1.122, 13.91], [-3.168, 3.265, 14.15], [-7.811, 3.473, 15.535], [-5.518, 2.237, 15.537], [-5.51, 4.682, 15.539], [-3.16, 0.916, 15.664], [-0.814, 2.133, 15.661], [-0.837, 4.668, 15.67], [-3.158, 3.434, 17.203], [-7.793, 0.945, 17.098], [-4.726, 0.966, 17.751], [0.004, 3.419, 17.767], [-6.241, 3.44, 18.295], [-1.552, 0.936, 18.356], [-3.86, 4.631, 19.874], [-8.515, 2.148, 19.87], [-3.864, 2.236, 19.866], [-8.518, 4.727, 19.878], [-1.577, 3.432, 19.914], [-6.24, 0.946, 19.898], [-6.215, 3.436, 21.444], [-1.612, 0.952, 21.502], [-4.638, 0.952, 22.008], [0.004, 3.436, 22.008], [-3.159, 3.442, 22.744], [-7.84, 0.95, 22.553]]}, "structure_relaxed_in_r2scan": {"lattice_angstrom": [[0.0, 4.974, 0.0], [-9.318, 0.0, 0.0], [2.991, 0.644, 39.907]], "species": ["Ru", "Ru", "Ru", "Ru", "Ru", "Ru", "Zr", "Zr", "Al", "Ru", "Ru", "Zr", "Zr", "Zr", "N", "Al", "N", "Al", "N", "Al", "N", "Al", "N", "N", "Al", "N", "Al", "N", "Al", "N", "Al", "N", "Al", "Al", "N", "Al", "N", "Al", "N", "Al", "N", "Al", "N", "Al", "N", "Al", "N", "Al", "N", "Al", "N", "Al", "N", "Al", "N", "Al", "N", "Al", "N", "Al", "N", "Al", "N", "Al", "N", "Al", "N", "Al", "N", "Al", "N", "Al", "N", "Al", "N", "Al", "N", "Al", "N", "Al", "N", "Al", "N", "Al", "N", "Al", "N", "Al", "N", "Al", "N", "Al", "N", "Al", "N", "Al", "Al", "Al", "N", "N", "N", "Al", "Al", "N", "N", "N", "Al", "N", "Al", "N", "Al", "Al", "N", "N", "Al", "Al", "N", "Al", "N", "Zr", "Zr", "Ru", "Ru", "Zr", "Zr", "Ru", "Ru", "Ru", "Ru", "Ru", "Ru", "Zr", "Zr", "Ru", "Ru", "Zr", "Zr", "Ru", "Ru", "Ru", "Ru", "Ru", "Ru", "Zr", "Zr", "Ru", "Ru", "Zr", "Zr"], "cartesian_positions_angstrom": [[-8.601, 1.601, -15.88], [-8.604, 3.978, -15.857], [-3.933, 1.541, -15.829], [-3.951, 4.002, -15.831], [-1.613, 2.789, -15.708], [-6.343, 0.298, -15.503], [-1.66, 0.3, -14.393], [-6.176, 2.719, -13.806], [-4.519, 0.281, -13.767], [-8.253, 0.346, -13.631], [-3.074, 2.786, -12.976], [-0.148, 2.8, -13.115], [-3.015, 0.31, -11.514], [-6.395, 0.101, -11.575], [-6.31, 2.961, -11.377], [-9.259, 0.078, -11.259], [-9.297, 3.15, -11.06], [-4.676, 2.548, -10.531], [-4.674, 0.628, -10.322], [-1.549, 2.547, -10.349], [-1.444, 0.649, -10.24], [-7.772, 2.51, -10.27], [-7.812, 0.638, -10.171], [-4.658, 3.088, -8.638], [-4.664, 4.987, -8.548], [-1.576, 3.1, -8.534], [-1.54, 4.991, -8.484], [-7.752, 3.094, -8.482], [-7.764, 4.979, -8.444], [-3.116, 0.604, -7.634], [-3.13, 2.503, -7.662], [-6.189, 0.602, -7.607], [-6.186, 2.497, -7.645], [-0.007, 2.498, -7.623], [-0.005, 0.604, -7.577], [-6.205, 0.013, -5.823], [-6.203, 3.088, -5.839], [-3.11, 0.017, -5.836], [-3.112, 3.087, -5.85], [-0.002, 0.011, -5.806], [-0.004, 3.09, -5.825], [-7.765, 2.501, -4.931], [-7.765, 0.602, -4.931], [-4.659, 2.501, -4.931], [-4.659, 0.602, -4.931], [-1.553, 2.501, -4.931], [-1.553, 0.602, -4.931], [-4.659, 0.014, -3.138], [-4.659, 3.089, -3.138], [-1.553, 0.014, -3.138], [-1.553, 3.089, -3.138], [-7.765, 0.014, -3.138], [-7.765, 3.089, -3.138], [-6.212, 2.501, -2.242], [-6.212, 0.602, -2.242], [-3.106, 2.501, -2.242], [-3.106, 0.602, -2.242], [0.0, 2.501, -2.242], [0.0, 0.602, -2.242], [-3.106, 0.014, -0.448], [-3.106, 3.089, -0.448], [0.0, 0.014, -0.448], [0.0, 3.089, -0.448], [-6.212, 0.014, -0.448], [-6.212, 3.089, -0.448], [-4.659, 2.501, 0.448], [-4.659, 0.602, 0.448], [-1.553, 2.501, 0.448], [-1.553, 0.602, 0.448], [-7.765, 2.501, 0.448], [-7.765, 0.602, 0.448], [-1.553, 0.014, 2.242], [-1.553, 3.089, 2.242], [-7.765, 0.014, 2.242], [-7.765, 3.089, 2.242], [-4.659, 0.014, 2.242], [-4.659, 3.089, 2.242], [-3.106, 2.501, 3.138], [-3.106, 0.602, 3.138], [0.0, 2.501, 3.138], [0.0, 0.602, 3.138], [-6.212, 2.501, 3.138], [-6.212, 0.602, 3.138], [0.0, 0.014, 4.931], [0.0, 3.089, 4.931], [-6.212, 0.014, 4.931], [-6.212, 3.089, 4.931], [-3.106, 0.014, 4.931], [-3.106, 3.089, 4.931], [-1.555, 2.499, 5.818], [-1.552, 0.602, 5.831], [-7.758, 2.502, 5.827], [-7.763, 0.604, 5.825], [-4.664, 2.503, 5.84], [-4.662, 0.602, 5.832], [-7.769, 4.989, 7.615], [-4.66, 4.991, 7.626], [-1.55, 4.989, 7.634], [-1.557, 3.09, 7.6], [-7.743, 3.093, 7.622], [-4.676, 3.091, 7.65], [-9.318, 2.493, 8.469], [-3.095, 2.494, 8.508], [-9.299, 0.604, 8.521], [-3.117, 0.601, 8.514], [-6.221, 0.612, 8.526], [-6.221, 2.514, 8.573], [-9.305, 3.116, 10.208], [-6.242, 5.023, 10.298], [-3.09, 3.099, 10.286], [-3.129, 4.978, 10.322], [-9.281, 4.986, 10.349], [-6.235, 3.09, 10.46], [-1.558, 0.683, 11.084], [-1.5, 2.623, 11.203], [-4.566, 2.398, 11.211], [-4.696, 0.53, 11.208], [-7.917, 2.427, 11.254], [-7.728, 0.544, 11.333], [-6.156, 3.944, 12.922], [-1.576, 0.654, 13.17], [-4.565, 1.008, 13.419], [-0.169, 3.259, 13.495], [-7.837, 1.113, 13.88], [-3.208, 3.247, 14.178], [-7.83, 3.456, 15.586], [-5.561, 2.237, 15.537], [-5.546, 4.649, 15.544], [-3.178, 0.923, 15.678], [-0.841, 2.116, 15.665], [-0.896, 4.665, 15.696], [-3.14, 3.421, 17.263], [-7.803, 0.94, 17.088], [-4.708, 0.947, 17.753], [-0.056, 3.399, 17.775], [-6.246, 3.418, 18.311], [-1.545, 0.926, 18.389], [-3.871, 4.615, 19.867], [-8.514, 2.14, 19.868], [-3.857, 2.202, 19.872], [-8.509, 4.701, 19.862], [-1.587, 3.42, 19.934], [-6.242, 0.931, 19.892], [-6.182, 3.414, 21.447], [-1.629, 0.93, 21.521], [-4.617, 0.927, 22.041], [0.026, 3.422, 22.003], [-3.161, 3.422, 22.765], [-7.833, 0.93, 22.49]]}}], "notes_on_the_results": {"notes": ["in its cell the two crystals have mixed, so the interface isn't abrupt: the barrier there is that of the mixed layer found, and not of the contact's own crystal and face, and the interface energy includes the heat of that reaction, as far as this thin cell and short search let it go", "the search could add or remove atoms at the chemical potentials given, as if from a reservoir, and the interface energy includes what that gained; had the two crystals been their only source, with pure elements left over, the same cells would give 2.31 J/m², or less if those elements reacted in turn"]}, "run_times": ["structure search with the learned potential PET-MAD (149 atoms): 809 s on 16 vCPUs (AMD EPYC).", "r²SCAN relaxation in our DFT code (149 atoms): 246 s on 16 vCPUs (AMD EPYC).", "r²SCAN single point in our DFT code (149 atoms): 909 s on 16 vCPUs (AMD EPYC)."]}